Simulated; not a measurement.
{"formula": "PbYbBr4", "space_group": "P2/m", "property": "Bader charges", "method": {"name": "r²SCAN+rVV10, with Bader's analysis of the density", "program": "our DFT code", "known_error": "In our tests on over 100 crystals, our DFT code's and VASP's mean charges of an element differed by 0.01 e in the median, and by about 0.3 e at most, in perchlorates, where our DFT code's match a calculation with all the electrons."}, "notes": ["Sites are numbered by element in the order of the structure's list, and are given only where an element's atoms differ by 0.05 e or more.", "A Bader charge is not an oxidation state: in a salt it's usually smaller, and in an alloy it also counts how the atoms share the space.", "Our own script averages the atoms' charges, and gives any maximum of the density on a bond between two like atoms of a non-metal or metalloid to those atoms.", "The values leave out spin–orbit coupling.", "The remaining notes are on the crystal's structure and ground state.", "r²SCAN binds trivalent Yb too weakly, by about 0.6 eV for each Yb atom beyond its usual error, and divalent YbCl₂ by 0.4, in our tests against measurement.", "r²SCAN puts ytterbium's filled 4f states too high, so the real gap may be much wider than r²SCAN's.", "With spin–orbit coupling a gap in r²SCAN+rVV10 is usually too narrow, so it needn't be nearer the real one than the gap without."], "structure": {"cell": {"a": 6.272, "b": 4.252, "c": 7.491, "beta": 90.73}, "sites": [["Pb", "1a", 0, 0, 0], ["Yb", "1f", 0, 0.5, 0.5], ["Br", "2m", 0.253, 0, 0.3484], ["Br", "2n", 0.2649, 0.5, 0.8175]], "relaxed_in": "r²SCAN+rVV10", "starting_structure": "a calculated one from the Open Quantum Materials Database"}, "values": {"mean_charges_e": {"Pb": 1.16, "Yb": 1.56, "Br": -0.68}, "charges_of_unlike_sites_e": {"Br1": -0.71, "Br2": -0.65}, "mean_basin_volumes_Å3": {"Pb": 25.5, "Yb": 17.0, "Br": 39.0}}, "ground_state": {"method": "r²SCAN+rVV10", "program": "our DFT code", "energy_above_hull_meV_per_atom": 41, "magnetic_order": "none"}, "notes_on_the_results": {"notes": ["The remaining notes are on the crystal's structure and ground state.", "Spin–orbit coupling takes the ground state's density of states at the Fermi level from 0.00 to 2.36 per eV per atom."]}, "run_times": {"this_property": ["Our DFT code, r²SCAN+rVV10 single point with Bader charges (6 atoms, 180 k-points): 48 s on 4 vCPUs (Intel Xeon)."]}}